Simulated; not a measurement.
{"formula": "SiSeS", "space_group": "Ima2", "property": "phonon spectrum", "method": {"name": "harmonic phonons by finite displacements in r²SCAN+rVV10", "program": "The DFT code for the forces and phonopy 4.13 for the dynamical matrices, with our own scripts for the force constants, their interpolation and the sums", "known_error": "In our tests of r²SCAN on insulators without moments, the highest optical frequency at Γ, without any longitudinal shift, was typically 1.3% from the measured one (91 crystals) and the entropy at 298 K 1.2% (62), with nine in ten within about 6 and 4%, but one soft polar mode was 30% too low. Those tests had phonopy's usual interpolation, and not this one, which hasn't been tested against measurement. It's least sure for the softest sound waves, which it can make too stiff or too soft, and so for the displacements, above all in layers, chains or molecules."}, "notes": ["The force constants are from frozen waves at 5 distinct wavevectors, on a superlattice that is at least 11 Å across.", "The LO–TO splitting is from Born charges and ε∞ found by perturbation theory with r²SCAN.", "The optical frequencies at Γ are without the shift of the longitudinal modes.", "The sums over the modes are given whether or not the crystal survives to each temperature, and leave out anharmonicity and thermal expansion.", "An instability between the calculated wavevectors could be missed, as could a weak one to a uniform strain.", "The Debye temperature is that of a Debye spectrum with the same mean frequency, and can lie far from the usual one, which rests on the sound waves.", "Wavevectors q are in the reciprocal axes of the conventional cell.", "The remaining notes are on the crystal's structure and ground state.", "The gap in r²SCAN+rVV10 is typically 20 to 30% too narrow, by our tests."], "caution": "Some of these results are doubtful; see the notes after them.", "values": {"has_imaginary_modes": false, "highest_frequency_cm-1": 601, "optical_frequencies_at_gamma_cm-1": [59, 101, 139, 145, 151, 164, 272, 276, 321, 364, 409, 451, 502, 533, 589], "highest_longitudinal_frequency_at_gamma_cm-1": 592, "frequencies_at_zone_boundary_cm-1": {"q = (0, 1/2, 1/2)": [21, 26, 38, 62, 94, 135, 147, 148, 162, 274, 276, 321, 364, 408, 451, 514, 542, 594], "q = (0, 0, 1)": [30, 42, 52, 68, 102, 131, 144, 146, 152, 276, 277, 322, 364, 408, 451, 517, 547, 601], "q = (1/2, 0, 1/2)": [39, 39, 84, 84, 101, 101, 157, 157, 201, 201, 307, 307, 400, 400, 508, 508, 569, 569], "q = (1/2, 1/2, 0)": [50, 50, 81, 82, 96, 100, 156, 159, 200, 200, 304, 309, 400, 401, 508, 510, 566, 569]}, "dispersion_cm-1": {"(ζ, 0, 0)": {"ζ = 0": [0, 0, 0, 59, 101, 139, 145, 151, 164, 272, 276, 321, 379, 409, 502, 533, 541, 589], "ζ = 1/4*": [23, 29, 71, 86, 97, 115, 127, 162, 179, 240, 294, 317, 387, 408, 503, 523, 556, 582], "ζ = 1/2*": [37, 42, 89, 91, 95, 98, 155, 158, 200, 203, 307, 307, 400, 402, 502, 516, 562, 576], "ζ = 3/4*": [48, 53, 77, 86, 98, 105, 121, 162, 178, 247, 294, 316, 381, 408, 478, 515, 546, 593], "ζ = 1": [30, 42, 52, 68, 102, 131, 144, 146, 152, 276, 277, 322, 364, 408, 451, 517, 547, 601]}, "(0, ζ, 0)": {"ζ = 0": [0, 0, 0, 60, 101, 139, 145, 152, 164, 272, 276, 321, 364, 409, 451, 514, 533, 592], "ζ = 1/4*": [21, 28, 30, 55, 97, 137, 145, 151, 163, 272, 276, 321, 364, 409, 451, 515, 536, 592], "ζ = 1/2*": [28, 36, 44, 55, 94, 134, 146, 149, 160, 274, 276, 321, 364, 409, 451, 516, 540, 594], "ζ = 3/4*": [31, 39, 49, 65, 99, 132, 145, 147, 155, 276, 277, 321, 364, 408, 451, 517, 545, 598], "ζ = 1": [30, 42, 52, 68, 102, 131, 144, 146, 152, 276, 277, 322, 364, 408, 451, 517, 547, 601]}, "(0, 0, ζ)": {"ζ = 0": [0, 0, 0, 59, 101, 139, 145, 151, 165, 272, 276, 322, 364, 409, 451, 502, 549, 589], "ζ = 1/4*": [18, 18, 19, 61, 101, 137, 144, 150, 163, 272, 276, 322, 364, 409, 451, 504, 549, 590], "ζ = 1/2*": [29, 32, 36, 63, 102, 134, 143, 148, 159, 274, 276, 322, 364, 408, 451, 510, 548, 595], "ζ = 3/4*": [31, 40, 48, 67, 102, 132, 144, 147, 154, 276, 277, 322, 364, 408, 451, 515, 548, 599], "ζ = 1": [30, 42, 52, 68, 102, 131, 144, 146, 152, 276, 277, 322, 364, 408, 451, 517, 547, 601]}}, "density_of_states": {"bin_width_cm-1": 40, "percent_of_modes": [5, 13, 14, 10, 8, 3, 4, 10, 1, 6, 6, 2, 9, 5, 6, 0]}, "mean_frequency_cm-1": 260, "mean_frequency_by_element_cm-1": {"Si": 381, "Se": 141, "S": 257}, "debye_temperature_of_the_mean_frequency_K": 499, "widest_gap_cm-1": 42, "branch_groups": [{"branches": 12, "range_cm-1": [0, 322], "kinetic_energy_percent": {"Se": 47, "S": 36, "Si": 16}}, {"branches": 2, "range_cm-1": [364, 409], "kinetic_energy_percent": {"Si": 64, "S": 28}}, {"branches": 4, "range_cm-1": [451, 601], "kinetic_energy_percent": {"Si": 69, "S": 27}}], "zero_point_energy_meV_per_atom": 48.3, "vibrational_free_energy_meV_per_atom": {"50 K": 47, "100 K": 43, "200 K": 26, "298 K": 0, "600 K": -120, "1000 K": -336}, "vibrational_entropy_J_per_K_mol_atoms": {"50 K": 4.8, "100 K": 11.2, "200 K": 21.7, "298 K": 29.5, "600 K": 45.4, "1000 K": 57.8}, "isochoric_heat_capacity_J_per_K_mol_atoms": {"50 K": 6.9, "100 K": 12.0, "200 K": 18.1, "298 K": 21.1, "600 K": 23.8, "1000 K": 24.5}, "isochoric_specific_heat_at_298_K_J_per_g_K": 0.455, "mean_on_site_force_constant_N_per_m": {"Si": 289, "Se": 155, "S": 177}, "rms_displacement_along_one_axis_at_298_K_Å": {"Si": 0.13, "Se": 0.152, "S": 0.145}, "rms_displacement_along_one_axis_at_0_K_Å": {"Si": 0.053, "Se": 0.052, "S": 0.06}, "rms_displacement_by_axis_at_298_K_Å": {"Si": {"a": 0.1, "b": 0.143, "c": 0.142}, "Se": {"a": 0.124, "b": 0.163, "c": 0.166}, "S": {"a": 0.12, "b": 0.155, "c": 0.157}}}, "structure": {"cell": {"a": 5.672, "b": 5.731, "c": 9.7}, "sites": [["Si", "4a", 0, 0, 0], ["Se", "4b", 0.25, 0.2289, 0.1238], ["S", "4b", 0.25, 0.6974, 0.383]], "relaxed_in": "r²SCAN+rVV10", "starting_structure": "a calculated one from the Open Quantum Materials Database"}, "ground_state": {"method": "r²SCAN+rVV10", "program": "dft", "energy_above_hull_meV_per_atom": 15, "magnetic_order": "none"}, "notes_on_the_results": {"notes": ["For the interpolation, each force constant, apart from the dipoles' part, which is summed by Ewald's method, is shared among its pair's periodic images, with weights that fall as the seventh power of their distance, and the shares are then adjusted to meet Born and Huang's conditions of rotational invariance and zero stress. That leaves the modes at the superlattice's own wavevectors as they were calculated.", "The zone's boundary is listed only where a wave doubles the cell. The softest mode there has 57% of its kinetic energy on Se, 23% on S and 20% on Si, and moves the atoms mostly along a.", "The displacements are rough, since they rest on long waves that slide layers, chains or molecules past one another.", "The dispersion's lines are in the reciprocal axes of the conventional cell, and run from Γ up to the wave that doubles the primitive cell. A point with * is interpolated, which is least sure for the lowest branches, and can make a real mode imaginary, or an imaginary one real. At ζ = 0 the longitudinal modes have their shift for that direction."]}, "run_times": {"this_property": ["r²SCAN+rVV10 single point, 13 runs (6 atoms, 128 k-points): 16 to 22 s each on 4 vCPUs (AMD EPYC), summing to 4.4 min.", "r²SCAN+rVV10 single point, 35 runs (12 atoms, 64 k-points): 8 to 17 s each on 16 vCPUs (AMD EPYC), summing to 6.0 min.", "r²SCAN DFPT permittivity and Born charges with their ground state (6 atoms, 5×5×5 k-mesh, further k-points of its own for the field's response): 8 s on 16 vCPUs (AMD EPYC).", "phonopy, phonon spectrum and thermal properties from given force constants (6 atoms): 2 s on 4 vCPUs (AMD EPYC).", "phonopy, phonon spectrum and thermal properties from given force constants (6 atoms): 8 s on 1 vCPU (Intel Xeon).", "phonopy, phonon density of states from given force constants (6 atoms): 3 s on 1 vCPU (Intel Xeon).", "phonopy, phonon dispersion from given force constants (6 atoms): 1 s on 1 vCPU (Intel Xeon).", "Together these used 1.9 vCPU-hours."]}}